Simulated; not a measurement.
{"formula": "YCo12", "space_group": "I4/mmm", "property": "orbital make-up of the electronic states", "method": {"name": "r²SCAN, with Löwdin's projections of the states", "program": "our DFT code", "known_error": "In our tests on 61 crystals, our DFT code and VASP agreed within 0.05 eV on a centre and 1 point on a share nine times in ten, but another choice of orbitals often changes a share by 10 to 60% of itself, and typically moves a centre by 0.1 eV, or by 0.3 for an early metal's d and 0.7 for a metal's p."}, "notes": ["Our DFT code projects the states on free atoms' orbitals, made orthogonal by Löwdin's method, and our own script averages over energy, so counts and shares are approximate.", "A shell's centre is the mean energy of the middle 80% of its filled states, over all its element's atoms, and its marks are the means around their 10% and 90% points. Its count includes its share of the bonds, so a formally empty shell has one too.", "Energies are from the Fermi level, and states are counted down to −12 eV, or −17 for Y 4d. A shell may have gaps between its marks, so its centre is a mean and needn't be a level. Weight in a distant band can pull a mark far out, and the centre too.", "Densities of states are of both spins, and are converged to about 5%, except beside narrow peaks and in dips. Those at the Fermi level are averaged over about 0.1 eV, so beside a steep edge they take in its tail.", "The rest of the states lies in shells that aren't named, such as most elements' outer s, or in no orbital, as between the atoms. Most metals' empty p shells aren't projected on, so their neighbours' counts and shares take in part of that weight.", "The d shell of Y is wide enough to take in part of the neighbours' states, so its weight in the filled states and at the Fermi level can be too high.", "The remaining notes are on the crystal's structure and ground state.", "r²SCAN puts the magnetic metals Cr, Fe and Co too low in energy beside many of their compounds, so one that has been made can seem unstable, most of all where that element is among its competing phases.", "r²SCAN can give a metal moments that are too large, or that the real one lacks, and can choose the wrong order."], "values": {"filled_shells": {"Y 4d": {"electrons_per_atom": 2.4, "centre_eV": -2.94, "lower_mark_eV": -5.6, "upper_mark_eV": -0.7}, "Co 3d": {"electrons_per_atom": 7.8, "centre_eV": -2.96, "lower_mark_eV": -5.0, "upper_mark_eV": -1.1}}, "states_at_the_fermi_level_per_eV_per_atom": 0.79, "mean_states_per_eV_per_atom_in_ranges_from_the_fermi_level": {"−1.5 to 0 eV": 0.76, "−0.3 to 0 eV": 0.82, "0 to 0.3 eV": 0.98, "0 to 1.5 eV": 1.18}, "shares_at_the_fermi_level_percent": {"Co 3d": 84, "Y 4d": 4, "the rest": 12}, "states_at_the_fermi_level_per_eV_per_atom_of_its_element": {"Y 4d": 0.39, "Co 3d": 0.72}}, "structure": {"cell": {"a": 8.25, "c": 4.615}, "sites": [["Y", "2a", 0, 0, 0], ["Co", "8f", 0.25, 0.25, 0.25], ["Co", "8i", 0.3603, 0, 0], ["Co", "8j", 0.2725, 0.5, 0]], "relaxed_in": "r²SCAN", "starting_structure": "a guess, made by putting other elements into another crystal's structure, and relaxing or resizing it with learned potentials"}, "ground_state": {"method": "r²SCAN", "program": "our DFT code", "energy_above_hull_meV_per_atom": 14, "magnetic_order": "ferromagnetic"}, "notes_on_the_results": {"notes": ["Within 1.5 eV of the Fermi level the density of states, per eV and atom and averaged over about 0.1 eV, is highest (1.71) at +0.55 eV. It stays above half of that from +0.08 to +1.43 eV. Within 1.5 eV of the Fermi level it is lowest (0.36) at −0.85 eV."]}, "run_times": {"this_property": ["Our DFT code, r²SCAN single point with density of states (13 atoms, 9×9×9 k-mesh, 16×16×16 k-mesh for the density of states, spin-polarised): 1.8 min on 16 vCPUs (AMD EPYC)."]}}